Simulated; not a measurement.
{"formula": "Pd3PtZn4", "space_group": "Pmmm", "property": "orbital make-up of the electronic states", "method": {"name": "r²SCAN, with Löwdin's projections of the states", "program": "our DFT code", "known_error": "In our tests on 61 crystals, our DFT code and VASP agreed within 0.05 eV on a centre and 1 point on a share nine times in ten, but another choice of orbitals often changes a share by 10 to 60% of itself, and typically moves a centre by 0.1 eV, or by 0.3 for an early metal's d and 0.7 for a metal's p."}, "notes": ["Our DFT code projects the states on free atoms' orbitals, made orthogonal by Löwdin's method, and our own script averages over energy, so counts and shares are approximate.", "A shell's centre is the mean energy of the middle 80% of its filled states, over all its element's atoms, and its marks are the means around their 10% and 90% points. Its count includes its share of the bonds, so a formally empty shell has one too.", "In our tests against measurement (in arXiv:1505.05245 and arXiv:2007.11150), r²SCAN put the d states of Zn and Cd 1.6 to 3.2 eV too high.", "Energies are from the Fermi level, and states are counted down to −12 eV, or −17 for Zn 3d. A shell may have gaps between its marks, so its centre is a mean and needn't be a level. Weight in a distant band can pull a mark far out, and the centre too.", "Densities of states are of both spins, and are converged to about 5%, except beside narrow peaks and in dips. Those at the Fermi level are averaged over about 0.1 eV, so beside a steep edge they take in its tail.", "These states are calculated without spin–orbit coupling, which would split Pt 5d."], "caution": "Some of these results are doubtful; see the notes after them.", "values": {"filled_shells": {"Pd 4d": {"electrons_per_atom": 9.6, "centre_eV": -3.34, "lower_mark_eV": -5.6, "upper_mark_eV": -2.0}, "Pt 5d": {"electrons_per_atom": 9.3, "centre_eV": -3.62, "lower_mark_eV": -6.4, "upper_mark_eV": -2.0}, "Zn 3d": {"electrons_per_atom": 10.0, "centre_eV": -7.54, "lower_mark_eV": -7.9, "upper_mark_eV": -6.6}}, "states_at_the_fermi_level_per_eV_per_atom": 0.28, "mean_states_per_eV_per_atom_in_ranges_from_the_fermi_level": {"−1.5 to 0 eV": 0.25, "−0.3 to 0 eV": 0.29, "0 to 0.3 eV": 0.29, "0 to 1.5 eV": 0.3}, "shares_at_the_fermi_level_percent": {"Pd 4d": 23, "Pt 5d": 10, "Zn 3d": 1, "the rest": 66}, "states_at_the_fermi_level_per_eV_per_atom_of_its_element": {"Pd 4d": 0.17, "Pt 5d": 0.22, "Zn 3d": 0.007}}, "structure": {"cell": {"a": 2.902, "b": 4.389, "c": 8.784}, "sites": [["Pd", "1a", 0, 0, 0], ["Pd", "2r", 0, 0.5, 0.2476], ["Pt", "1c", 0, 0, 0.5], ["Zn", "1f", 0.5, 0.5, 0], ["Zn", "1h", 0.5, 0.5, 0.5], ["Zn", "2s", 0.5, 0, 0.2496]], "relaxed_in": "r²SCAN", "starting_structure": "a calculated one from the Alexandria database"}, "ground_state": {"method": "r²SCAN", "program": "our DFT code", "energy_above_hull_meV_per_atom": 15, "magnetic_order": "none"}, "notes_on_the_results": {"notes": ["Within 1.5 eV of the Fermi level the density of states, per eV and atom and averaged over about 0.1 eV, is highest (0.42) at the lower end of that range. Within 1.5 eV of the Fermi level it is lowest (0.15) at −0.85 eV.", "The rest of the states lies in shells that aren't named, such as most elements' outer s, or in no orbital, as between the atoms. At the Fermi level it is so large that the named shells are a poor description. Most metals' empty p shells aren't projected on, so their neighbours' counts and shares take in part of that weight."]}, "run_times": {"this_property": ["Our DFT code, r²SCAN single point with density of states (8 atoms, 384 k-points, 2,760-point k-mesh for the density of states): 23 s on 16 vCPUs (AMD EPYC)."]}}